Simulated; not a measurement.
{"formula": "Ca2NbMoO6", "space_group": "C2/m", "property": "quasiparticle band gap", "method": {"name": "G₀W₀ from r²SCAN, without phonons or spin–orbit coupling, but for the values that name the coupling", "program": "VASP 6.6.1", "known_error": "We have no test on such magnets, and in our tests on 16 magnetic insulators of 3d metals, G₀W₀ from r²SCAN missed the measured gap, mostly an optical one, by 0.35 eV on average and by 1.1 at worst, and was usually too narrow."}, "notes": ["The d orbitals of Mo are filled as in the ground state, but neither r²SCAN nor G₀W₀ has a U.", "Whether the gap is direct is judged in the zone of the magnetic cell, which is twice as large as the crystal's primitive cell and folds its bands.", "VASP gives the quasiparticle levels, in the ground state's magnetic order, and our own scripts extrapolate them in k-points and basis and interpolate them between k-points.", "The remaining notes are on the crystal's structure and ground state.", "A non-collinear magnetic order, of which none was calculated, may be lower.", "The gap in r²SCAN+U may be too narrow, but a U on Mo or W can also open a gap in a crystal that is really a metal.", "r²SCAN+U can choose the wrong magnetic order, or give one to a crystal that really has none."], "structure": {"cell": {"a": 9.619, "b": 5.617, "c": 5.599, "beta": 125.11}, "sites": [["Ca", "4i", 0.2505, 0, 0.772], ["Nb", "2a", 0, 0, 0], ["Mo", "2d", 0, 0.5, 0.5], ["O", "4i", 0.2403, 0, 0.3474], ["O", "8j", 0.0598, 0.2451, 0.8186]], "relaxed_in": "r²SCAN+U (U = 2.7 eV on Mo)", "starting_structure": "a calculated one from the Alexandria database"}, "values": {"band_gap_eV": 1.56, "gap_type": "indirect", "least_direct_gap_eV": 1.79, "numerical_error_eV": 0.17, "band_gap_with_spin_orbit_eV": 1.55, "band_gap_in_r²SCAN_eV": 0.83, "quasiparticle_weight_at_valence_top": 0.7, "quasiparticle_weight_at_conduction_bottom": 0.74}, "ground_state": {"method": "r²SCAN+U", "program": "our DFT code", "energy_above_hull_meV_per_atom": 0, "band_gap_eV": 1.94, "magnetic_order": "antiferromagnetic"}, "notes_on_the_results": {"notes": ["By their charge within the atoms' spheres, the states at the top are 56% Mo d and 24% O p, and those at the bottom 41% Nb d and 26% Mo d. In these runs r²SCAN's own gap is 0.83 eV. The electrons' permittivity ε∞, in the RPA on r²SCAN's orbitals, is 6.7 on the finest mesh, and 7.7 on the one before. The quasiparticles' weights Z are 0.70 at the top and 0.74 at the bottom.", "Convergence: meshes of 2, 8 and 12 k-points, with the screening and the empty bands cut off at 100 eV, put the two edge states 1.44 eV apart. Extrapolating the mesh changes that by +0.02 eV, and extrapolating the basis by +0.10 eV. These steps are numerical, and only their sum is G₀W₀'s gap. The basis's effect was found on a coarse mesh, in the chemical cell with parallel spins, with cutoffs of up to 400 eV, and carried to these states by a fit on their orbitals. The gap's numerical error is about ±0.17 eV, mostly from the basis.", "With spin–orbit coupling and the spins along c, the gap is 1.55 eV. The shifts are those of like states in PBEsol+U, at the edges' k-points and others near them in energy. They are found in a fixed potential, so any reordering of the d orbitals is left out. Self-consistent r²SCAN+U was tried first, but didn't finish, or didn't reach this state or find its like levels."]}, "run_times": {"this_property": ["Our DFT code, r²SCAN+U single point with band energies (20 atoms, 150 k-points, bands at 5 k-points, spin-polarised): 21 s on 16 vCPUs (Intel Xeon)."]}}